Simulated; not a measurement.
{"series": "On amorphous HfO₂ with 6.7 F per nm², one Hf atom takes one acac after another", "what_changes": "their number", "about": "These values are gathered from the members' own records, and the series may have further members that aren't given here. A pair of members is compared in the methods that have both. The methods disagree on it if two put it in opposite orders, each by more than any stated margin, and it's otherwise too close to tell if one is within that margin. Signs are counted likewise. A percentage is null where the mean size is within the margin. Agreement between methods doesn't show that they're right.", "quantities": [{"quantity": "the energy to take up the last ligand from its acid, in eV", "methods_and_checks": ["A model of a step in thermal atomic layer etching. Materials and reagents are varied systematically, so this pair needn't be a known or workable etch. Each value is the energy of its equation's right side less the left, so a large positive one is a very unfavourable step. What isn't in square brackets is a gas. Each gas is the one written molecule, though some would condense or form dimers, as those of Al and Ga do strongly. Plane-wave PAW DFT, with no zero-point terms. Learned potentials proposed the structures, r²SCAN+rVV10 converged them, and any other method is a single point on those. RPBE has no dispersion term, so can put a state that dispersion binds, as it does a large adsorbed molecule, far too high. This sort missed our check against the temperatures at which chlorosilanes and TiCl₄ begin to etch fluoride powders, which tests only an order. Over 17 cases, the energy of an atom's whole removal from one flat face in r²SCAN+rVV10 put 28 of 38 like pairs (74%) in the measured order, where the mark was 75% and chance gives 50%. Those cases rest on seven slabs, and no other ligand or sort of surface was tested. With two or more ligands on the atom, one search alone can miss a far lower form. "], "members": [{"member": "1", "note": "[surface] + Hacac → [Hf with 1 acac] + HF. It starts from a rebuilt surface, 0.21 eV below the prepared one in r²SCAN+rVV10, in which the Hf atom has 5 F and 1 O as neighbours. An O and an F beside that atom have traded sites. With 1 acac, 1 of the surface's own F has gone to a new site, and that state's energy includes this, on which the methods can differ much. acac is acetylacetonate. The whole face can rebuild to a lower form. Its own record lists a doubt.", "r²SCAN+rVV10": -0.43, "HSE06-D3(BJ)": -0.4, "rev-vdW-DF2": -0.13, "ωB97M-V": -0.55}, {"member": "2", "note": "[Hf with 1 acac] + Hacac → [Hf with 2 acac] + HF. It starts from a rebuilt surface, 0.21 eV below the prepared one in r²SCAN+rVV10, in which the Hf atom has 5 F and 1 O as neighbours. An O and an F beside that atom have traded sites. With 1 acac, 1 of the surface's own F has gone to a new site, and that state's energy includes this, on which the methods can differ much. acac is acetylacetonate. The whole face can rebuild to a lower form. Its own record lists a doubt.", "r²SCAN+rVV10": -0.22, "HSE06-D3(BJ)": -0.38, "rev-vdW-DF2": -0.23, "RPBE": 0.3, "ωB97M-V": -0.42}, {"member": "3", "note": "[Hf with 2 acac] + Hacac → [Hf with 3 acac] + HF. It starts from a rebuilt surface, 0.21 eV below the prepared one in r²SCAN+rVV10, in which the Hf atom has 5 F and 1 O as neighbours. An O and an F beside that atom have traded sites. With 3 acac, 1 of the surface's own O has changed site. That state's energy includes this, on which the methods can differ much. acac is acetylacetonate. The whole face can rebuild to a lower form. Its own record lists a doubt.", "r²SCAN+rVV10": -0.26, "HSE06-D3(BJ)": -0.41, "rev-vdW-DF2": -0.17, "RPBE": 0.83, "ωB97M-V": -0.41}, {"member": "4", "note": "[Hf with 3 acac] + Hacac → [Hf with 4 acac] + HF. It starts from a rebuilt surface, 0.21 eV below the prepared one in r²SCAN+rVV10, in which the Hf atom has 5 F and 1 O as neighbours. An O and an F beside that atom have traded sites. With 3 acac, 1 of the surface's own O has changed site. That state's energy includes this, on which the methods can differ much. With 4 acac, 1 of the surface's own O has changed site. That state's energy includes this, on which the methods can differ much. acac is acetylacetonate. The whole face can rebuild to a lower form. Its own record lists a doubt.", "r²SCAN+rVV10": 0.75, "HSE06-D3(BJ)": 0.67, "rev-vdW-DF2": 0.88, "RPBE": 2.29, "ωB97M-V": 0.51}]}, {"quantity": "the energy for the atom to leave with its ligands, in eV", "methods_and_checks": ["A model of a step in thermal atomic layer etching. Materials and reagents are varied systematically, so this pair needn't be a known or workable etch. Each value is the energy of its equation's right side less the left, so a large positive one is a very unfavourable step. What isn't in square brackets is a gas. Each gas is the one written molecule, though some would condense or form dimers, as those of Al and Ga do strongly. Plane-wave PAW DFT, with no zero-point terms. Learned potentials proposed the structures, r²SCAN+rVV10 converged them, and any other method is a single point on those. RPBE has no dispersion term, so can put a state that dispersion binds, as it does a large adsorbed molecule, far too high. This sort missed our check against the temperatures at which chlorosilanes and TiCl₄ begin to etch fluoride powders, which tests only an order. Over 17 cases, the energy of an atom's whole removal from one flat face in r²SCAN+rVV10 put 28 of 38 like pairs (74%) in the measured order, where the mark was 75% and chance gives 50%. Those cases rest on seven slabs, and no other ligand or sort of surface was tested. With two or more ligands on the atom, one search alone can miss a far lower form. "], "members": [{"member": "1", "note": "[Hf with 1 acac] → [vacancy] + HfF₃(acac). It starts from a rebuilt surface, 0.21 eV below the prepared one in r²SCAN+rVV10, in which the Hf atom has 5 F and 1 O as neighbours. An O and an F beside that atom have traded sites. With 1 acac, 1 of the surface's own F has gone to a new site, and that state's energy includes this, on which the methods can differ much. Around the vacancy, 1 of the surface's own O has changed site. That state's energy includes this, on which the methods can differ much. The whole face can rebuild to a lower form. Its own record lists a doubt.", "r²SCAN+rVV10": 4.66, "HSE06-D3(BJ)": 4.37, "rev-vdW-DF2": 3.59, "ωB97M-V": 4.83}, {"member": "2", "note": "[Hf with 2 acac] → [vacancy] + HfF₂(acac)₂. It starts from a rebuilt surface, 0.21 eV below the prepared one in r²SCAN+rVV10, in which the Hf atom has 5 F and 1 O as neighbours. An O and an F beside that atom have traded sites. Around the vacancy, 1 of the surface's own O has changed site. That state's energy includes this, on which the methods can differ much. The whole face can rebuild to a lower form. Its own record lists a doubt.", "r²SCAN+rVV10": 4.6, "HSE06-D3(BJ)": 4.49, "rev-vdW-DF2": 3.64, "RPBE": 0.61, "ωB97M-V": 4.88}, {"member": "3", "note": "[Hf with 3 acac] → [vacancy] + HfF(acac)₃. It starts from a rebuilt surface, 0.21 eV below the prepared one in r²SCAN+rVV10, in which the Hf atom has 5 F and 1 O as neighbours. An O and an F beside that atom have traded sites. With 3 acac, 1 of the surface's own O has changed site. That state's energy includes this, on which the methods can differ much. Around the vacancy, 1 of the surface's own O has changed site. That state's energy includes this, on which the methods can differ much. The whole face can rebuild to a lower form. Its own record lists a doubt.", "r²SCAN+rVV10": 5.12, "HSE06-D3(BJ)": 5.22, "rev-vdW-DF2": 4.17, "RPBE": 0.57, "ωB97M-V": 5.49}, {"member": "4", "note": "[Hf with 4 acac] → [vacancy] + Hf(acac)₄. It starts from a rebuilt surface, 0.21 eV below the prepared one in r²SCAN+rVV10, in which the Hf atom has 5 F and 1 O as neighbours. An O and an F beside that atom have traded sites. With 4 acac, 1 of the surface's own O has changed site. That state's energy includes this, on which the methods can differ much. Around the vacancy, 1 of the surface's own O has changed site. That state's energy includes this, on which the methods can differ much. The whole face can rebuild to a lower form. Its own record lists a doubt.", "r²SCAN+rVV10": 4.64, "HSE06-D3(BJ)": 4.85, "rev-vdW-DF2": 3.64, "RPBE": -0.81, "ωB97M-V": 5.09}]}, {"quantity": "the energy of the whole removal from this site, in eV", "methods_and_checks": ["A model of a step in thermal atomic layer etching. Materials and reagents are varied systematically, so this pair needn't be a known or workable etch. Each value is the energy of its equation's right side less the left, so a large positive one is a very unfavourable step. What isn't in square brackets is a gas. Each gas is the one written molecule, though some would condense or form dimers, as those of Al and Ga do strongly. Plane-wave PAW DFT, with no zero-point terms. Learned potentials proposed the structures, r²SCAN+rVV10 converged them, and any other method is a single point on those. RPBE has no dispersion term, so can put a state that dispersion binds, as it does a large adsorbed molecule, far too high. This sort missed our check against the temperatures at which chlorosilanes and TiCl₄ begin to etch fluoride powders, which tests only an order. Over 17 cases, the energy of an atom's whole removal from one flat face in r²SCAN+rVV10 put 28 of 38 like pairs (74%) in the measured order, where the mark was 75% and chance gives 50%. Those cases rest on seven slabs, and no other ligand or sort of surface was tested. With two or more ligands on the atom, one search alone can miss a far lower form. "], "members": [{"member": "1", "note": "[surface] + Hacac → [vacancy] + HfF₃(acac) + HF. It starts from a rebuilt surface, 0.21 eV below the prepared one in r²SCAN+rVV10, in which the Hf atom has 5 F and 1 O as neighbours. An O and an F beside that atom have traded sites. Around the vacancy, 1 of the surface's own O has changed site. That state's energy includes this, on which the methods can differ much. The whole face can rebuild to a lower form. Its own record lists a doubt.", "r²SCAN+rVV10": 4.23, "HSE06-D3(BJ)": 3.97, "rev-vdW-DF2": 3.46, "RPBE": 2.02, "ωB97M-V": 4.28}, {"member": "2", "note": "[surface] + 2 Hacac → [vacancy] + HfF₂(acac)₂ + 2 HF. It starts from a rebuilt surface, 0.21 eV below the prepared one in r²SCAN+rVV10, in which the Hf atom has 5 F and 1 O as neighbours. An O and an F beside that atom have traded sites. Around the vacancy, 1 of the surface's own O has changed site. That state's energy includes this, on which the methods can differ much. The whole face can rebuild to a lower form. Its own record lists a doubt.", "r²SCAN+rVV10": 3.95, "HSE06-D3(BJ)": 3.71, "rev-vdW-DF2": 3.28, "RPBE": 2.15, "ωB97M-V": 3.9}, {"member": "3", "note": "[surface] + 3 Hacac → [vacancy] + HfF(acac)₃ + 3 HF. It starts from a rebuilt surface, 0.21 eV below the prepared one in r²SCAN+rVV10, in which the Hf atom has 5 F and 1 O as neighbours. An O and an F beside that atom have traded sites. Around the vacancy, 1 of the surface's own O has changed site. That state's energy includes this, on which the methods can differ much. The whole face can rebuild to a lower form. Its own record lists a doubt.", "r²SCAN+rVV10": 4.21, "HSE06-D3(BJ)": 4.03, "rev-vdW-DF2": 3.64, "RPBE": 2.95, "ωB97M-V": 4.1}, {"member": "4", "note": "[surface] + 4 Hacac → [vacancy] + Hf(acac)₄ + 4 HF. It starts from a rebuilt surface, 0.21 eV below the prepared one in r²SCAN+rVV10, in which the Hf atom has 5 F and 1 O as neighbours. An O and an F beside that atom have traded sites. Around the vacancy, 1 of the surface's own O has changed site. That state's energy includes this, on which the methods can differ much. The whole face can rebuild to a lower form. Its own record lists a doubt.", "r²SCAN+rVV10": 4.48, "HSE06-D3(BJ)": 4.33, "rev-vdW-DF2": 3.98, "RPBE": 3.86, "ωB97M-V": 4.22}], "agreement": {"margin": 0.03, "all methods but RPBE": {"on_each_member's_sign": {"agree": 4, "disagree": 0}, "on_each_pair's_order": {"agree": 4, "disagree": 2}}, "all methods": {"on_each_member's_sign": {"agree": 4, "disagree": 0}, "on_each_pair's_order": {"agree": 3, "disagree": 3}}, "HSE06-D3(BJ) against r²SCAN+rVV10": {"on_each_member's_sign": {"agree": 4, "disagree": 0}, "on_each_pair's_order": {"agree": 5, "disagree": 0, "too_close_to_tell": 1}, "mean_difference": -0.208, "mean_absolute_difference_as_percent_of_the_mean_size": 4.9, "mean_absolute_difference_in_changes_between_members_as_percent_of_their_mean_size": 24.2}, "rev-vdW-DF2 against r²SCAN+rVV10": {"on_each_member's_sign": {"agree": 4, "disagree": 0}, "on_each_pair's_order": {"agree": 5, "disagree": 0, "too_close_to_tell": 1}, "mean_difference": -0.628, "mean_absolute_difference_as_percent_of_the_mean_size": 14.9, "mean_absolute_difference_in_changes_between_members_as_percent_of_their_mean_size": 56.5}, "ωB97M-V against r²SCAN+rVV10": {"on_each_member's_sign": {"agree": 4, "disagree": 0}, "on_each_pair's_order": {"agree": 4, "disagree": 1, "too_close_to_tell": 1}, "mean_difference": -0.0925, "mean_absolute_difference_as_percent_of_the_mean_size": 2.8, "mean_absolute_difference_in_changes_between_members_as_percent_of_their_mean_size": 61.5}, "RPBE against r²SCAN+rVV10": {"on_each_member's_sign": {"agree": 4, "disagree": 0}, "on_each_pair's_order": {"agree": 4, "disagree": 1, "too_close_to_tell": 1}, "mean_difference": -1.47, "mean_absolute_difference_as_percent_of_the_mean_size": 34.9, "mean_absolute_difference_in_changes_between_members_as_percent_of_their_mean_size": 329.8}}}, {"quantity": "the energy to take up the last ligand from another reagent, in eV", "methods_and_checks": ["A model of a step in thermal atomic layer etching. Materials and reagents are varied systematically, so this pair needn't be a known or workable etch. Each value is the energy of its equation's right side less the left, so a large positive one is a very unfavourable step. What isn't in square brackets is a gas. Each gas is the one written molecule, though some would condense or form dimers, as those of Al and Ga do strongly. Plane-wave PAW DFT, with no zero-point terms. Learned potentials proposed the structures, r²SCAN+rVV10 converged them, and any other method is a single point on those. RPBE has no dispersion term, so can put a state that dispersion binds, as it does a large adsorbed molecule, far too high. This sort missed our check against the temperatures at which chlorosilanes and TiCl₄ begin to etch fluoride powders, which tests only an order. Over 17 cases, the energy of an atom's whole removal from one flat face in r²SCAN+rVV10 put 28 of 38 like pairs (74%) in the measured order, where the mark was 75% and chance gives 50%. Those cases rest on seven slabs, and no other ligand or sort of surface was tested. With two or more ligands on the atom, one search alone can miss a far lower form. "], "members": [{"member": "1", "note": "[surface] + Sn(acac)₂ → [Hf with 1 acac] + SnF(acac). It starts from a rebuilt surface, 0.21 eV below the prepared one in r²SCAN+rVV10, in which the Hf atom has 5 F and 1 O as neighbours. An O and an F beside that atom have traded sites. With 1 acac, 1 of the surface's own F has gone to a new site, and that state's energy includes this, on which the methods can differ much. The whole face can rebuild to a lower form. Its own record lists a doubt.", "r²SCAN+rVV10": -0.66, "HSE06-D3(BJ)": -0.63, "rev-vdW-DF2": -0.39, "ωB97M-V": -0.7}, {"member": "2", "note": "[Hf with 1 acac] + Sn(acac)₂ → [Hf with 2 acac] + SnF(acac). It starts from a rebuilt surface, 0.21 eV below the prepared one in r²SCAN+rVV10, in which the Hf atom has 5 F and 1 O as neighbours. An O and an F beside that atom have traded sites. With 1 acac, 1 of the surface's own F has gone to a new site, and that state's energy includes this, on which the methods can differ much. The whole face can rebuild to a lower form. Its own record lists a doubt.", "r²SCAN+rVV10": -0.45, "HSE06-D3(BJ)": -0.61, "rev-vdW-DF2": -0.49, "ωB97M-V": -0.57}, {"member": "3", "note": "[Hf with 2 acac] + Sn(acac)₂ → [Hf with 3 acac] + SnF(acac). It starts from a rebuilt surface, 0.21 eV below the prepared one in r²SCAN+rVV10, in which the Hf atom has 5 F and 1 O as neighbours. An O and an F beside that atom have traded sites. With 3 acac, 1 of the surface's own O has changed site. That state's energy includes this, on which the methods can differ much. The whole face can rebuild to a lower form. Its own record lists a doubt.", "r²SCAN+rVV10": -0.48, "HSE06-D3(BJ)": -0.64, "rev-vdW-DF2": -0.44, "RPBE": 0.26, "ωB97M-V": -0.56}, {"member": "4", "note": "[Hf with 3 acac] + Sn(acac)₂ → [Hf with 4 acac] + SnF(acac). It starts from a rebuilt surface, 0.21 eV below the prepared one in r²SCAN+rVV10, in which the Hf atom has 5 F and 1 O as neighbours. An O and an F beside that atom have traded sites. With 3 acac, 1 of the surface's own O has changed site. That state's energy includes this, on which the methods can differ much. With 4 acac, 1 of the surface's own O has changed site. That state's energy includes this, on which the methods can differ much. The whole face can rebuild to a lower form. Its own record lists a doubt.", "r²SCAN+rVV10": 0.52, "HSE06-D3(BJ)": 0.44, "rev-vdW-DF2": 0.61, "RPBE": 1.72, "ωB97M-V": 0.36}]}, {"quantity": "the energy of the whole removal from this site by that reagent, in eV", "methods_and_checks": ["A model of a step in thermal atomic layer etching. Materials and reagents are varied systematically, so this pair needn't be a known or workable etch. Each value is the energy of its equation's right side less the left, so a large positive one is a very unfavourable step. What isn't in square brackets is a gas. Each gas is the one written molecule, though some would condense or form dimers, as those of Al and Ga do strongly. Plane-wave PAW DFT, with no zero-point terms. Learned potentials proposed the structures, r²SCAN+rVV10 converged them, and any other method is a single point on those. RPBE has no dispersion term, so can put a state that dispersion binds, as it does a large adsorbed molecule, far too high. This sort missed our check against the temperatures at which chlorosilanes and TiCl₄ begin to etch fluoride powders, which tests only an order. Over 17 cases, the energy of an atom's whole removal from one flat face in r²SCAN+rVV10 put 28 of 38 like pairs (74%) in the measured order, where the mark was 75% and chance gives 50%. Those cases rest on seven slabs, and no other ligand or sort of surface was tested. With two or more ligands on the atom, one search alone can miss a far lower form. "], "members": [{"member": "1", "note": "[surface] + Sn(acac)₂ → [vacancy] + HfF₃(acac) + SnF(acac). It starts from a rebuilt surface, 0.21 eV below the prepared one in r²SCAN+rVV10, in which the Hf atom has 5 F and 1 O as neighbours. An O and an F beside that atom have traded sites. Around the vacancy, 1 of the surface's own O has changed site. That state's energy includes this, on which the methods can differ much. The whole face can rebuild to a lower form. Its own record lists a doubt.", "r²SCAN+rVV10": 4.0, "HSE06-D3(BJ)": 3.74, "rev-vdW-DF2": 3.2, "RPBE": 1.45, "ωB97M-V": 4.14}, {"member": "2", "note": "[surface] + 2 Sn(acac)₂ → [vacancy] + HfF₂(acac)₂ + 2 SnF(acac). It starts from a rebuilt surface, 0.21 eV below the prepared one in r²SCAN+rVV10, in which the Hf atom has 5 F and 1 O as neighbours. An O and an F beside that atom have traded sites. Around the vacancy, 1 of the surface's own O has changed site. That state's energy includes this, on which the methods can differ much. The whole face can rebuild to a lower form. Its own record lists a doubt.", "r²SCAN+rVV10": 3.49, "HSE06-D3(BJ)": 3.26, "rev-vdW-DF2": 2.76, "RPBE": 1.02, "ωB97M-V": 3.61}, {"member": "3", "note": "[surface] + 3 Sn(acac)₂ → [vacancy] + HfF(acac)₃ + 3 SnF(acac). It starts from a rebuilt surface, 0.21 eV below the prepared one in r²SCAN+rVV10, in which the Hf atom has 5 F and 1 O as neighbours. An O and an F beside that atom have traded sites. Around the vacancy, 1 of the surface's own O has changed site. That state's energy includes this, on which the methods can differ much. The whole face can rebuild to a lower form. Its own record lists a doubt.", "r²SCAN+rVV10": 3.53, "HSE06-D3(BJ)": 3.34, "rev-vdW-DF2": 2.86, "ωB97M-V": 3.66}, {"member": "4", "note": "[surface] + 4 Sn(acac)₂ → [vacancy] + Hf(acac)₄ + 4 SnF(acac). It starts from a rebuilt surface, 0.21 eV below the prepared one in r²SCAN+rVV10, in which the Hf atom has 5 F and 1 O as neighbours. An O and an F beside that atom have traded sites. Around the vacancy, 1 of the surface's own O has changed site. That state's energy includes this, on which the methods can differ much. The whole face can rebuild to a lower form. Its own record lists a doubt.", "r²SCAN+rVV10": 3.57, "HSE06-D3(BJ)": 3.41, "rev-vdW-DF2": 2.94, "RPBE": 1.59, "ωB97M-V": 3.63}]}]}